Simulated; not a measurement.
{"formula": "Ni3Pt2Au", "space_group": "P4/mmm", "property": "relaxed structure and formation energy", "method": {"name": "r²SCAN", "program": "dft", "known_error": "On magnetic metals in our tests, it missed measured formation enthalpies by 0.08 eV per atom and volumes by 2% on average. Its competing phases and elements may have used any of our builds. Put on one zero, their energies agreed within 0.13 meV per atom in nine of ten, but about one magnetic run in fifty ended in another state."}, "notes": ["A learned potential took the relaxation's first steps, and DFT finished it. No distortion of lower symmetry was looked for, except any that an order of spins or orbitals brings, so the crystal may be unstable against one.", "The values with spin–orbit coupling rest on a further run, with no atom moved and the spins started along c. All the others leave it out.", "The hull is built from a list of measured and predicted phases of these elements, in the same method. Most of those were relaxed by a learned potential and then loosely by DFT, which in a few left the potential's cell as it was.", "In our tests the cohesive energies of 22 transition metals missed by 0.4 eV per atom on average, and a compound carries its elements' errors in proportion.", "The states at the Fermi level are averaged over about 0.1 eV.", "A label such as Ni1 counts that element's sites, in the structure's order.", "The formation energy is relative to ferromagnetic fcc Ni, fcc Pt and fcc Au.", "Our list of phases has no other structure of this formula, so none was compared.", "r²SCAN can give a metal moments that are too large, or that the real one lacks, and can choose the wrong order."], "values": {"formation_energy_eV_per_atom": -0.044, "energy_above_hull_meV_per_atom": 52, "cohesive_energy_eV_per_atom": 4.83, "band_gap_eV": 0.0, "states_at_fermi_level_per_eV_per_atom": 1.06, "unenhanced_sommerfeld_coefficient_mJ_per_K2_per_mol_of_atoms": 2.5, "density_g_per_cm3": 15.74, "volume_Å3_per_atom": 13.42, "magnetic_order": "ferromagnetic", "kind_of_order_is_decided_in_this_method": true, "net_moment_μB_per_formula_unit": 3.25, "formation_energy_with_spin_orbit_eV_per_atom": -0.047, "band_gap_with_spin_orbit_eV": 0.0, "states_at_fermi_level_with_spin_orbit_per_eV_per_atom": 1.06, "dimensions_of_bonding": 3, "is_polar": false, "nearest_neighbours_Å": {"Ni–Pt": 2.6, "Ni–Au": 2.7}, "neighbours": {"Ni1": "8 Pt at 2.62 Å and 4 Ni at 2.73 Å [cuboctahedron]", "Ni2": "4 Pt at 2.60 Å, 4 Au at 2.70 Å and 4 Ni at 2.73 Å [cuboctahedron]", "Pt": "8 Ni (4 at 2.60 and 4 at 2.62 Å) and 4 Pt at 2.73 Å [cuboctahedron]", "Au": "8 Ni at 2.70 Å and 4 Au at 2.73 Å [cuboctahedron]"}, "shortest_distances_of_other_pairs_Å": {"Pt–Au": 3.62}, "lowest_mixture_of_other_formulas": [{"formula": "NiPt", "space_group": "P4/mmm", "share_of_atoms": 0.5, "formation_energy_eV_per_atom": -0.132, "structure_is_from": "the Materials Project"}, {"formula": "Ni3Pt", "space_group": "Pm-3m", "share_of_atoms": 0.333, "formation_energy_eV_per_atom": -0.09, "structure_is_from": "the Materials Project"}, {"formula": "Au", "share_of_atoms": 0.167}], "energy_above_that_mixture_meV_per_atom": 52}, "structure": {"cell": {"a": 2.735, "c": 10.766}, "sites": [["Ni", "1a", 0, 0, 0], ["Ni", "2g", 0, 0, 0.3255], ["Pt", "2h", 0.5, 0.5, 0.164], ["Au", "1d", 0.5, 0.5, 0.5]], "relaxed_in": "r²SCAN", "before_relaxation": {"source": "a calculated one from the Alexandria database", "space_group": "P4/mmm", "cell": {"a": 2.737, "c": 11.044}, "sites": [["Ni", "1a", 0, 0, 0], ["Ni", "2g", 0, 0, 0.325], ["Pt", "2h", 0.5, 0.5, 0.1639], ["Au", "1d", 0.5, 0.5, 0.5]]}}, "run_times": {"relaxation_and_ground_state": ["The learned potential PET-OMat, first guess at the structure, which DFT may not use (6 atoms): 21 s on 4 vCPUs (AMD EPYC).", "r²SCAN single point, 24 runs: from 10 s (6 atoms, 588 k-points, light settings) to 40 s (12 atoms, 294 k-points, spin-polarised, light settings) on 4 vCPUs (AMD EPYC), summing to 9.5 min.", "r²SCAN single point, 15 runs (spin-polarised): from 10 s (12 atoms, 288 k-points, light settings) to 36 s (24 atoms, 144 k-points, light settings) on 16 vCPUs (AMD EPYC), summing to 5.2 min.", "r²SCAN relaxation, 4 runs (spin-polarised): from 11 s (6 atoms, 484 k-points, 5 steps) to 36 s (12 atoms, 540 k-points, 4 steps) on 16 vCPUs (AMD EPYC), summing to 94 s.", "r²SCAN single point with band energies (6 atoms, 1,296 k-points, bands at 255 k-points, spin-polarised): 16 s on 16 vCPUs (AMD EPYC).", "r²SCAN single point with density of states (6 atoms, 363 k-points, 2,904-point k-mesh for the density of states, spin-polarised): 10 s on 16 vCPUs (AMD EPYC).", "r²SCAN+SOC single point with density of states (6 atoms, 363 k-points, 2,904-point k-mesh for the density of states): 29 s on 16 vCPUs (AMD EPYC).", "Together these used 2.7 vCPU-hours."]}}